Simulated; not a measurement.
{"formula": "AuSnAs", "space_group": "C2", "property": "Seebeck coefficient against doping and temperature", "of": {"carriers": "holes"}, "method": {"name": "Boltzmann equation at a constant relaxation time, on HSE06's bands with spin–orbit coupling, as our own script fitted them to its levels and r²SCAN's", "program": "The DFT code and BoltzTraP2 26.3.1", "known_error": "In our tests on five undoped semimetals at 300 K, it had the wrong sign in two, and missed the measured coefficients by 8 to 79 μV/K, while it gave another, Fe₂VAl, a false gap of about 1 eV. In later tests with the DFT code on ScAs and WSi₂, whose bands overlap by over 1 eV, it had the right signs, and missed their small coefficients by up to 7 μV/K. In our tests on 16 doped crystals with gaps under 1 eV in r²SCAN, it missed 66 measured coefficients by 20 μV/K in the median, and nine in ten by under 70."}, "notes": ["BoltzTraP2 interpolated the bands from 609 k-points that symmetry leaves distinct, and misses further points near the edges by about 3 meV.", "Each mass is that of one parabolic band with as many holes and the same conductivity or Seebeck coefficient. Those are of the holes alone, and count the undoped crystal's own among them.", "The values without an axis are for grains of all orientations side by side. In so low a symmetry the axes are the conductivity's principal ones, which are found anew at each doping and temperature.", "While one sign of carrier conducts, the coefficient depends on how the relaxation time changes with energy, and not on its length. The second set of values has scattering in proportion to the density of states, which in doped crystals missed measurements by more, nearly always falling short, and sometimes had the wrong sign.", "Doping only moves the Fermi level in the static crystal's bands, which is crude at 10²¹ per cm³. Phonon drag and polarons are left out, and whether the crystal can be so doped or so heated isn't calculated."], "caution": "Some of these results are doubtful; see the notes after them.", "structure": {"cell": {"a": 7.598, "b": 6.555, "c": 6.638, "beta": 117.62}, "sites": [["Au", "4c", 0.2458, 0, 0.2641], ["Sn", "4c", 0.2072, 0.3724, 0.087], ["As", "4c", 0.1818, 0.142, 0.5786]], "relaxed_in": "r²SCAN+rVV10", "starting_structure": "a calculated one, made by putting other elements into a structure from the Materials Project or the Crystallography Open Database and relaxing it with the learned potential PET-OMat"}, "values": {"net_doping_per_cm3": [1e+18, 1e+19, 1e+20, 1e+21], "seebeck_coefficient_microvolt_per_K": {"300 K": [256, 170, 86, 35], "600 K": [-18, 168, 156, 68], "900 K": [-25, 30, 188, 97]}, "seebeck_coefficient_with_scattering_by_density_of_states_microvolt_per_K": {"300 K": [210, 76, 25, -13], "600 K": [80, 117, 56, -10], "900 K": [54, 69, 80, 2]}, "seebeck_coefficient_by_axis_microvolt_per_K": {"best conducting": {"300 K": [283, 176, 88, 28], "600 K": [55, 208, 155, 57], "900 K": [32, 84, 190, 84]}, "second": {"300 K": [229, 173, 87, 40], "600 K": [-104, 120, 161, 78], "900 K": [-88, -32, 187, 109]}, "third": {"300 K": [174, 122, 66, 70], "600 K": [-150, 20, 141, 126], "900 K": [-153, -114, 167, 162]}}, "conductivity_over_relaxation_time_1e18_per_ohm_m_s": {"300 K": [0.16, 1.3, 11, 80], "600 K": [1.2, 1.7, 11, 75], "900 K": [4.5, 4.5, 10, 68]}, "conductivity_over_relaxation_time_by_axis_1e18_per_ohm_m_s": {"best conducting": {"300 K": [0.31, 2.6, 24, 150], "600 K": [2.1, 3.2, 22, 140], "900 K": [7.7, 8.1, 21, 130]}, "second": {"300 K": [0.12, 0.98, 8.5, 70], "600 K": [1.2, 1.4, 8.2, 66], "900 K": [4.3, 4.2, 8.3, 61]}, "third": {"300 K": [0.059, 0.37, 1.6, 15], "600 K": [0.42, 0.41, 1.6, 16], "900 K": [1.4, 1.3, 1.8, 16]}}, "undoped_seebeck_coefficient_microvolt_per_K": {"300 K": -59, "600 K": -48, "900 K": -32}, "undoped_seebeck_coefficient_with_scattering_by_density_of_states_microvolt_per_K": {"300 K": 100, "600 K": 69, "900 K": 52}, "undoped_seebeck_coefficient_by_axis_microvolt_per_K": {"best conducting": {"300 K": 15, "600 K": 25, "900 K": 26}, "second": {"300 K": -156, "600 K": -133, "900 K": -94}, "third": {"300 K": -131, "600 K": -166, "900 K": -156}}, "undoped_conductivity_over_relaxation_time_1e18_per_ohm_m_s": {"300 K": 0.084, "600 K": 1.2, "900 K": 4.5}, "undoped_conductivity_over_relaxation_time_by_axis_1e18_per_ohm_m_s": {"best conducting": {"300 K": 0.14, "600 K": 2.1, "900 K": 7.7}, "second": {"300 K": 0.076, "600 K": 1.2, "900 K": 4.3}, "third": {"300 K": 0.039, "600 K": 0.43, "900 K": 1.4}}, "undoped_carriers_of_each_sign_per_cm3": {"300 K": 2.9e+17, "600 K": 5.1e+18, "900 K": 2.2e+19}, "fermi_level_below_the_valence_band_top_eV": {"300 K": [-0.02, 0.05, 0.19, 0.46], "600 K": [-0.04, 0.01, 0.16, 0.44], "900 K": [-0.03, -0.01, 0.11, 0.41]}, "conductivity_mass_in_electron_masses": {"300 K": [0.2, 0.21, 0.25, 0.35], "600 K": [0.24, 0.24, 0.26, 0.38], "900 K": [0.27, 0.28, 0.29, 0.41]}, "seebeck_mass_in_electron_masses": {"300 K": [0.28, 0.34, 0.65, 1.2], "600 K": [0.5, 0.52, 0.7, 1.2], "900 K": [0.7, 0.71, 0.8, 1.2]}, "highest_power_factor_over_relaxation_time_1e10_W_per_m_K2_s": {"300 K": 9.5, "600 K": 35, "900 K": 65}, "doping_at_that_power_factor_per_cm3": {"300 K": 1e+21, "600 K": 1e+21, "900 K": 8e+20}, "seebeck_coefficient_at_that_power_factor_microvolt_per_K": {"300 K": 35, "600 K": 68, "900 K": 105}, "with_a_coefficient_of_at_least_100_microvolt_per_K": {"highest_power_factor_over_relaxation_time_1e10_W_per_m_K2_s": {"300 K": 7.4, "600 K": 32}, "doping_at_that_power_factor_per_cm3": {"300 K": 6e+19, "600 K": 3e+20}, "seebeck_coefficient_at_that_power_factor_microvolt_per_K": {"300 K": 100, "600 K": 100}}, "gap_of_these_bands_eV": 0.14}, "ground_state": {"method": "r²SCAN+rVV10", "program": "dft", "energy_above_hull_meV_per_atom": 24, "magnetic_order": "none"}, "notes_on_the_results": {"notes": ["The bands are r²SCAN's, corrected by a fit to HSE06's own levels at 45 k-points. Near the edges the fit misses a point that is left out of it by about 8 meV, on average.", "The bands have a gap of 0.14 eV, against a gap of 0.04 eV in r²SCAN with spin–orbit coupling. A narrow gap or an overlap can change much with the method, and these results with it. HSE06 was made self-consistent on a thin k-mesh, which can widen a narrow gap by about 0.05 eV.", "Within 0.3 eV of their top, the valence bands have maxima at a point near k = (0.33, 0, −0.38) (2 valleys, in one spin–orbit branch), at a point near k = (0.33, 0, −0.4) (2 valleys, in one spin–orbit branch, 0.14 eV lower) and at a point near k = (0.64, 0, −0.3) (2 valleys, in one spin–orbit branch, 0.19 eV lower). Here k is in the reciprocal axes of the conventional cell. Valleys with a barrier of under 15 meV between them count as one. Where the coupling parts the spins, a valley that is named for a point may lie beside it.", "If the real crystal has a gap, even HSE06 may leave it too narrow or closed, since the structure was relaxed without one, which can move the bonds that set it.", "The undoped crystal's own electrons and holes change the coefficient by 10 μV/K or more up to 10¹⁸ per cm³ at 300 K, up to 10¹⁹ at 600 K and up to 10²⁰ at 900 K, and the second set's often at heavier doping and lower temperature too. Those values, of which some even have their sign reversed, hang on the gap, and on giving electrons and holes the same relaxation time.", "The undoped values hang on the gap, and the coefficient above all on the assumption that electrons and holes have the same relaxation time. At 300, 600 and 900 K the two sets disagree even in its sign, so the bands alone don't settle it.", "The highest power factor is sought among the dopings of 10¹⁷ to 10²¹ per cm³ that give the coefficient the carriers' own sign, and leave the Fermi level within 0.5 eV of the gap. At 300 and 600 K it is still rising at one of those limits. At 300 and 600 K its coefficient is under 100 μV/K in size, so the carriers' own conduction of heat would leave a poor thermoelectric.", "The remaining notes are on the crystal's structure and ground state.", "The crystal lies 24 meV per atom above another structure of this formula, one from our own calculations in space group P2_13.", "The ground state's bands, in r²SCAN+rVV10, touch or overlap only slightly, and that functional can close a real gap."]}, "run_times": {"this_property": ["r²SCAN single point, 2 runs (6 atoms): 9 s (60 k-points) and 18 s (240 k-points) on 4 vCPUs (AMD EPYC).", "r²SCAN single point with band energies (6 atoms, 144 k-points, bands at 238 k-points): 13 s on 16 vCPUs (AMD EPYC).", "r²SCAN single point with band energies, 3 runs (6 atoms, 144 k-points): from 16 s (bands at 34 k-points) to 23 s (bands at 83 k-points) on 4 vCPUs (AMD EPYC), summing to 57 s.", "r²SCAN+SOC single point with band energies, 8 runs (6 atoms, 147 k-points): from 14 s (bands at 13 k-points) to 34 s (bands at 151 k-points) on 16 vCPUs (AMD EPYC), summing to 3.2 min.", "Gaussian-process model of a hybrid's correction to the bands, 3 runs: 2 s each on 4 vCPUs (AMD EPYC), summing to 6 s.", "HSE06+SOC single point with band energies, 2 runs (6 atoms, 32 k-points, light settings): 69 s (bands at 14 k-points) and 93 s (bands at 18 k-points) on 16 vCPUs (AMD EPYC).", "BoltzTraP2, band interpolation and Boltzmann transport (6 atoms, 10 bands, 609 irreducible k-points): 10 s on 4 vCPUs (AMD EPYC).", "BoltzTraP2, band interpolation and search for valleys (6 atoms, 10 bands, 609 irreducible k-points): 5 s on 4 vCPUs (AMD EPYC).", "Together these used 1.8 vCPU-hours."]}}